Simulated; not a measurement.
{"series": "Reduction of M(V) with 3 × fluoride, at a net charge of 0, to M(IV), with no proton", "what_changes": "the element M", "about": "These values are gathered from the members' own records, and the series may have further members that aren't given here. A pair of members is compared in the methods that have both. The methods disagree on it if two put it in opposite orders, each by more than any stated margin, and it's otherwise too close to tell if one is within that margin. Signs are counted likewise. A percentage is null where the mean size is within the margin. Agreement between methods doesn't show that they're right.", "quantities": [{"quantity": "standard potential against the hydrogen electrode, in V, with 12 outer waters", "methods_and_checks": ["Single points in def2-TZVPD and SMD water, with any CCSD(T) in a local approximation (DLPNO) and near its basis limit, on B3LYP-D4's structures and vibrations of the lowest forms that a learned potential proposed, at 25 °C. Any CCSD(T) has ωB97M-V's outer waters. All methods share their arrangements, which scatter by about 6 kJ/mol a solute, so small differences between members may be chance. Against 76 potentials that were measured, or follow from measured constants, ωB97M-V's values with 12 outer waters were 0.20 V off on average (34% of their mean size), with a mean error of +0.12. The other methods' average misses were: PBE0-D3(BJ) 0.19, r²SCAN-D4 0.31, CCSD(T) 0.08 (on 12). Between like-charged cases that differ only in the ion or the ligand, the 104 changes were off by 35% of their measured mean size, and 96% of the 83 of 0.2 V or more had the right sign. Within one oxidation state, the 46 changes were off by 14% of their measured mean size, and 100% of the 35 of 0.2 V or more had the right sign. The check of ωB97M-V, whose marks were 0.3 V, 50% and 85%, was passed."], "members": [{"member": "V", "note": "[VOF₃(H₂O)₂] + e⁻ ⇌ [VOF₃(H₂O)]⁻ + H₂O.", "ωB97M-V": 1.26, "PBE0-D3(BJ)": 1.21, "r²SCAN-D4": 0.57}, {"member": "Mo", "note": "[MoOF₃(H₂O)₂] + e⁻ ⇌ [MoF₃(OH)₂(H₂O)]⁻.", "ωB97M-V": -0.48, "PBE0-D3(BJ)": -0.55, "r²SCAN-D4": -0.78}, {"member": "W", "note": "[WOF₃(H₂O)₂] + e⁻ ⇌ [WF₃(OH)₂(H₂O)]⁻. Its record lists a doubt.", "ωB97M-V": -0.84, "PBE0-D3(BJ)": -0.8, "r²SCAN-D4": -1.05}], "agreement": {"margin": 0.05, "all methods": {"on_each_member's_sign": {"agree": 3, "disagree": 0}, "on_each_pair's_order": {"agree": 3, "disagree": 0}}, "PBE0-D3(BJ) against ωB97M-V": {"on_each_member's_sign": {"agree": 3, "disagree": 0}, "on_each_pair's_order": {"agree": 3, "disagree": 0}, "mean_difference": -0.0267, "mean_absolute_difference_as_percent_of_the_mean_size": 6.2, "mean_absolute_difference_in_changes_between_members_as_percent_of_their_mean_size": 5.2}, "r²SCAN-D4 against ωB97M-V": {"on_each_member's_sign": {"agree": 3, "disagree": 0}, "on_each_pair's_order": {"agree": 3, "disagree": 0}, "mean_difference": -0.4, "mean_absolute_difference_as_percent_of_the_mean_size": 46.5, "mean_absolute_difference_in_changes_between_members_as_percent_of_their_mean_size": 22.9}}}, {"quantity": "standard potential against the hydrogen electrode, in V, with no outer waters", "methods_and_checks": ["Single points in def2-TZVPD and SMD water, with any CCSD(T) in a local approximation (DLPNO) and near its basis limit, on B3LYP-D4's structures and vibrations of the lowest forms that a learned potential proposed, at 25 °C. Each species' form was chosen by ωB97M-V, allowing for outer waters, and so needn't be its lowest without them, or in another method. Against 76 potentials that were measured, or follow from measured constants, ωB97M-V's values with no outer waters were 0.47 V off on average (83% of their mean size), with a mean error of +0.43. The other methods' average misses were: PBE0-D3(BJ) 0.36, r²SCAN-D4 0.27, LC-ωPBE-D3(BJ) 0.44, CCSD(T) 0.29 (on 12). Between like-charged cases that differ only in the ion or the ligand, the 104 changes were off by 29% of their measured mean size, and 99% of the 83 of 0.2 V or more had the right sign. Within one oxidation state, the 46 changes were off by 18% of their measured mean size, and 100% of the 35 of 0.2 V or more had the right sign. The check of ωB97M-V, whose marks were 0.3 V, 50% and 85%, was missed."], "members": [{"member": "V", "note": "[VOF₃(H₂O)₂] + e⁻ ⇌ [VOF₃(H₂O)]⁻ + H₂O.", "ωB97M-V": 1.29, "PBE0-D3(BJ)": 1.02, "r²SCAN-D4": 0.4, "LC-ωPBE-D3(BJ)": 1.15}, {"member": "Mo", "note": "[MoOF₃(H₂O)₂] + e⁻ ⇌ [MoF₃(OH)₂(H₂O)]⁻.", "ωB97M-V": -0.28, "PBE0-D3(BJ)": -0.5, "r²SCAN-D4": -0.7, "LC-ωPBE-D3(BJ)": -0.38}, {"member": "W", "note": "[WOF₃(H₂O)₂] + e⁻ ⇌ [WF₃(OH)₂(H₂O)]⁻. Its record lists a doubt.", "ωB97M-V": -0.86, "PBE0-D3(BJ)": -1.07, "r²SCAN-D4": -1.24, "LC-ωPBE-D3(BJ)": -0.94}], "agreement": {"margin": 0.05, "all methods": {"on_each_member's_sign": {"agree": 3, "disagree": 0}, "on_each_pair's_order": {"agree": 3, "disagree": 0}}, "PBE0-D3(BJ) against ωB97M-V": {"on_each_member's_sign": {"agree": 3, "disagree": 0}, "on_each_pair's_order": {"agree": 3, "disagree": 0}, "mean_difference": -0.233, "mean_absolute_difference_as_percent_of_the_mean_size": 28.8, "mean_absolute_difference_in_changes_between_members_as_percent_of_their_mean_size": 2.8}, "r²SCAN-D4 against ωB97M-V": {"on_each_member's_sign": {"agree": 3, "disagree": 0}, "on_each_pair's_order": {"agree": 3, "disagree": 0}, "mean_difference": -0.563, "mean_absolute_difference_as_percent_of_the_mean_size": 69.5, "mean_absolute_difference_in_changes_between_members_as_percent_of_their_mean_size": 23.7}, "LC-ωPBE-D3(BJ) against ωB97M-V": {"on_each_member's_sign": {"agree": 3, "disagree": 0}, "on_each_pair's_order": {"agree": 3, "disagree": 0}, "mean_difference": -0.107, "mean_absolute_difference_as_percent_of_the_mean_size": 13.2, "mean_absolute_difference_in_changes_between_members_as_percent_of_their_mean_size": 2.8}}}]}